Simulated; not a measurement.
{"formula": "Ca3PuS4", "space_group": "P4/mmm", "property": "altermagnetism and spin splitting", "method": {"name": "r²SCAN", "program": "dft", "known_error": "Its classing of a given order agreed with a second analysis for all 137 antiferromagnets in our tests, so it is as sure as the calculated order and structure."}, "notes": ["These values belong to the calculated collinear order, which may well not be the real one, and another order would have others.", "The values leave out spin–orbit coupling.", "The remaining notes are on the crystal's structure and ground state.", "A partly filled 5f shell has several states in r²SCAN, and a calculation can end in one that is up to 0.1 eV per atom above the lowest, with another gap and another ranking of the magnetic orders. In our tests, r²SCAN's volumes for metals with moments on plutonium ran from 6% too small to 10% too large.", "The moments on plutonium are the spins alone, without the orbital moment, which opposes the spin and is usually as large or larger. The real moments on plutonium, and their order, may be quite different, and in many such metals they vanish. With five 5f electrons plutonium's real moment is about 1 μB at most, and with six it is zero, so a larger spin here doesn't mean a larger real moment.", "DFT can miss strong correlation in the 5f bands of plutonium, so the real states at the Fermi level may be quite different.", "r²SCAN can give a metal moments that are too large, or that the real one lacks, and can choose the wrong order."], "caution": "The crystal's structure or ground state is in some doubt; see the notes after the results.", "values": {"is_altermagnet": false, "largest_spin_moment_within_a_sphere_μB": 5.11}, "structure": {"cell": {"a": 4.019, "c": 11.453}, "sites": [["Ca", "1a", 0, 0, 0], ["Ca", "2h", 0.5, 0.5, 0.2484], ["Pu", "1b", 0, 0, 0.5], ["S", "1c", 0.5, 0.5, 0], ["S", "1d", 0.5, 0.5, 0.5], ["S", "2g", 0, 0, 0.2482]], "relaxed_in": "r²SCAN", "starting_structure": "a calculated one from the Alexandria database"}, "ground_state": {"method": "r²SCAN", "program": "dft", "energy_above_hull_meV_per_atom": 28, "magnetic_order": "antiferromagnetic"}, "notes_on_the_results": {"notes": ["In the calculated order, spins are parallel out to 11.37 Å, and opposed in all of the Pu–Pu pairs at 11.45 Å and in none at 12.06 Å. The real crystal's pattern can be another.", "It isn't an altermagnet, since a translation takes one spin's atoms to the other's, which makes the two spins' bands the same at every k-point. None of the orders that were searched is one.", "The remaining notes are on the crystal's structure and ground state.", "Spin–orbit coupling takes the ground state's density of states at the Fermi level from 0.20 to 0.69 per eV per atom. So large a change may come from a sharp peak, and is then unreliable."]}}